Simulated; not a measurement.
{"formula": "La2Ag4ZnAl3", "space_group": "P-4m2", "property": "optical response and colour of a metal", "method": {"name": "r²SCAN", "program": "dft", "known_error": "In our tests on 21 metals, its reflectance near 633 nm missed the measured one by 4 percentage points in the median, but by 19 to 28 in copper, TiN and AuAl₂, and in an earlier test by 38 in VN."}, "notes": ["The spectrum is that of independent particles, without local fields or spin–orbit coupling. The free electrons' damping isn't calculated, but taken as 0.1 eV. The transitions between bands are smeared by 0.1 eV, and their lifetimes, which would smooth peaks and dips, are left out.", "A reflectance is a flat surface's at normal incidence, and the colour is that of its mirror reflection in daylight. They and ε are means over polarisations. The film is free-standing and has that mean ε, and the sunlight is AM1.5G. The sphere is far smaller than the wavelength, and a value for a range is a mean over photon energy.", "r²SCAN puts the filled d bands of Ag too high, so any transitions from them begin too low, in a true metal by some tenths of an eV. r²SCAN misplaces the f levels of La, so the transitions from or to them are unreliable.", "The lowest plasmon is taken as the first energy at which ε₁ rises through zero with an ε₂ under 2, or under 5 if that zero is sharp. The strongest peak of energy loss can lie far higher. Over 8 eV ε₁ often grazes zero, so the plasmon can be many eV wide, and another zero could have counted. Its energy hasn't been tested against measurement."], "structure": {"cell": {"a": 4.504, "c": 10.509}, "sites": [["La", "2g", 0, 0.5, 0.251], ["Ag", "1a", 0, 0, 0], ["Ag", "1b", 0.5, 0.5, 0], ["Ag", "2g", 0, 0.5, 0.6273], ["Zn", "1c", 0.5, 0.5, 0.5], ["Al", "1d", 0, 0, 0.5], ["Al", "2g", 0, 0.5, 0.8696]], "relaxed_in": "r²SCAN", "starting_structure": "a calculated one from the Alexandria database"}, "values": {"unscreened_plasma_energy_of_free_electrons_eV": 4.17, "least_unscreened_plasma_energy_over_polarisations_eV": 3.55, "polarisation_of_plasmon_and_onset": "across c", "lowest_plasmon_eV": 11.55, "interband_onset_eV": null, "reflectance_percent": {"450 nm": 55, "550 nm": 57, "633 nm": 58, "650 nm": 57}, "permittivity_at_633_nm": {"ε1": -5.1, "ε2": 15}, "interband_ε2": {"0.5 eV": 85, "0.75 eV": 43, "1 eV": 29, "1.25 eV": 20, "1.5 eV": 16, "2 eV": 15, "3 eV": 5.2, "5 eV": 7.9}, "plasmonic_quality_−ε1/ε2_at_633_nm": 0.33, "colour_CIELAB": {"L*": 80, "a*": -1, "b*": 4, "C*": 4}, "sunlight_absorbed_by_an_opaque_piece_percent": 35, "daylight_through_a_10_nm_film_percent": 33, "width_of_hyperbolic_range_eV": 0.0, "absorption_of_a_small_sphere_in_water_um2_per_um3": {"400 to 700 nm": 30, "700 to 1350 nm": 5.9}, "mean_interband_ε2_from_800_to_2500_nm": 34}, "ground_state": {"method": "r²SCAN", "program": "dft", "energy_above_hull_meV_per_atom": 51, "magnetic_order": "none"}, "notes_on_the_results": {"notes": ["The free electrons' plasma energy is 4.17 eV (4.4 across c and 3.6 along c). The plasmon is given for light polarised across c, where the crystal conducts best. That polarisation's ε₁ first rises through zero at 3.07 eV, but with an ε₂ of 4.7 that is too damped to count as a plasmon. With such a loss a zero counts only if its width is under a fifth of its energy, and this one's width is 0.68 eV. The lowest zero that is sharp, or has little loss, is the plasmon at 11.55 eV.", "Up to 8 eV, the mean ε₂ of the transitions between bands has a local peak of 8.9 at 4.0 eV. For light polarised across c, the ε₂ of the transitions between bands is already over 1 at 0.3 eV, the lowest energy that is looked at, so no onset is given. A clear window, in which it stays under 1 just above the plasmon, is looked for only where the plasmon lies under 5 eV.", "Between 0.5 and 5 eV, a small sphere of it in water absorbs with its most prominent peak at 2.89 eV, where its cross-section for each volume is 57 μm² per μm³ and ε is −2.6 + 4.7i. The sphere's plasmon needs ε₁ near −3.5 and a small ε₂.", "From 4.57 eV to 5.09 eV, ε₁ is negative for one polarisation and positive for another, and that is the widest of several such stretches. But to count as hyperbolic it has to be larger in size than ε₂ in both, and no such range is 0.05 eV wide. Within that stretch it comes nearest at 4.92 eV, where ε is −1.9 + 7.5i across c and 1.2 + 7.8i along c."]}, "run_times": {"this_property": ["r²SCAN single point with independent-particle optics (10 atoms, 294 k-points, 147-point k-mesh for the optics, 148 bands, k·p interpolation between the k-points): 84 s on 4 vCPUs (AMD EPYC)."]}}